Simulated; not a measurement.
{"material": "I4/mmm TiH₂(101) on I4₁/amd Sn(100)", "family": "joints between two conductors", "design": {"substrate": "Sn", "film": "TiH2", "fit": 1}, "method": "One abrupt interface between two stoichiometric slabs in vacuum, at 0 K, with the film strained to the substrate. Indices are on the axes of each space group's standard setting. Each crystal was relaxed beforehand in r²SCAN+rVV10 in VASP. The learned potential PET-MAD ranked its faces and endings, and with D3 chose the arrangement, and but for magnetic metals and some other magnets set the film's thinning and inner displacements and each slab's far face, which DFT holds as they are. r²SCAN+rVV10 in our DFT code (PAW, 480 eV, dipole correction) relaxed up to 6 Å on each side of the interface, and the same atoms of each slab alone, for up to three pairs of endings. The values are those of the pair with the highest work of separation less the cost of its two cuts, which is the potential's less what the bare slabs gain in DFT.", "check_against_measurements": {"summary": "The works were compared with published values for 30 pairs. The 6 pairs of solid elements, whose values rest on estimated surface energies, were 0.27 J/m² off (root mean square), but the 24 of a metal on a carbide, nitride or boride, mostly measured as liquid drops and then raised by 28% (the median by which the solid metals' calculated surface energies exceed their liquids' measured surface tensions), were 1.3 J/m² too high on average, and their differences hardly beat predicting none (1.15 against 1.26 J/m²). The work functions of 41 faces, nearly all of elements, were 0.31 eV off, and 0.11 eV too low on average. Works between other compounds, and the distance, are unchecked. About a fifth of the library was added after this comparison: most of its magnets, ordered alloys and semimetals, every crystal of over 24 atoms, and those with Pr, Nd or a noble gas.", "properties": {"work of separation": {"bar": "missed, with an error in a change of 1.18 J/m², against a bar of 0.45 and 1.44 for predicting no change", "least_change_taken_as_resolved": "1.45 J/m²"}, "contact potential": {"bar": "missed, with an error in a change of 0.41 eV, against a bar of 0.30 and 0.82 for predicting no change", "least_change_taken_as_resolved": "0.45 eV"}}}, "warnings": ["Nothing tests how far the two crystals would react in time, or whether this interface could be grown. Other faces, endings or oxygen contents can give very different values."], "caution": "Some of these results are doubtful; see the notes after them.", "substrate": {"formula": "Sn", "space_group": "I4_1/amd", "lattice_lengths_A": [5.836, 5.836, 3.185], "face": "(100)", "cells_in_the_ending": 1, "outer_planes_before_relaxing": "Sn₂, Sn₂ at 2.9 Å", "bare_work_function_eV": 4.14}, "film": {"formula": "TiH2", "space_group": "I4/mmm", "lattice_lengths_A": [3.194, 3.194, 4.168], "face": "(101)", "cells_in_the_ending": 1, "outer_planes_before_relaxing": "H, Ti at 0.6 Å, H at 1.3 Å, H at 2.5 Å", "on_the_relaxed_bare_face": "each element's outermost atom lies at a depth of 0.0 Å for H and 0.8 Å for Ti", "note": "The lattice lengths are the unstrained crystal's, and the bare levels the strained film's.", "bare_work_function_eV": 4.05}, "fit": "13 cells of TiH₂(101) on 6 of Sn(100), with [35-3] along [01-3], in 111.5 Å² and 204 atoms; the film is strained by +2.5% and −0.2% in the plane and −1.3% along its normal", "values": {"work_of_separation_J_per_m2": 1.39, "shortest_distance_across_A": 2.51, "contact_potential_eV": -0.09}, "standard_errors": {}, "definitions": {"work_of_separation_J_per_m2": "The energy to part the interface into two relaxed slabs, with the film still strained.", "shortest_distance_across_A": "The shortest distance between an atom of the substrate and one of the film.", "contact_potential_eV": "The film's work function less the substrate's, on the bare faces that join."}, "search": ["the learned potential PET-MAD, with D3's dispersion, relaxed 32 placings, and has a work of separation of 1.32 J/m² for this one", "Sn ends, before relaxing and in one cell of its face, in Sn₂, Sn₂ at 2.9 Å", "TiH₂ ends, before relaxing and in one cell of its face, in H, Ti at 0.6 Å, H at 1.3 Å, H at 2.5 Å"], "other_endings": [], "bonding": "shortest distance across 2.51 Å (H–Sn, the film's atom first); contacts within 1.17 times their covalent radii and 0.7 Å of both atoms' shortest: Ti–Sn 32.3 per nm² at 2.96–3.25 Å", "structure": {"cell_A": [[9.556, 5.836, 0.0], [-9.556, 5.836, 0.0], [0.0, 0.0, 33.6]], "symbols": "Sn Sn Sn Sn Sn Sn Sn Sn Sn Sn Sn Sn Sn Sn Sn Sn Sn Sn Sn Sn Sn Sn Sn Sn Sn Sn Sn Sn Sn Sn Sn Sn Sn Sn Sn Sn Sn Sn Sn Sn Sn Sn Sn Sn Sn Sn Sn Sn H Ti H H Ti H H Ti H H Ti H H Ti H H Ti H H Ti H H Ti H H Ti H H Ti H H Ti H H Ti H H Ti H H Ti H H Ti H H Ti H H Ti H H Ti H H Ti H H Ti H H Ti H H Ti H H Ti H H Ti H H Ti H H Ti H H Ti H H Ti H H Ti H H Ti H H Ti H H Ti H H Ti H H Ti H H Ti H H Ti H H Ti H H Ti H H Ti H H Ti H H Ti H H Ti H H Ti H H Ti H H Ti H H Ti H H Ti H H Ti H H Ti H H Ti H H Ti H H Ti H", "substrate_atoms": 48, "positions_from_the_learned_potential_A": [[-3.62, 8.76, 7.08], [-6.81, 5.84, 7.12], [-5.42, 5.84, 9.84], [4.61, 2.92, 9.82], [-3.83, 8.57, 12.81], [-6.29, 6.17, 12.8], [2.78, 9.63, 15.73], [-6.03, 6.97, 15.73], [-0.44, 8.76, 7.08], [-3.62, 5.84, 7.12], [-2.24, 5.84, 9.84], [-1.76, 8.75, 9.82], [-0.62, 8.81, 12.81], [-3.27, 5.59, 12.78], [-3.73, 4.86, 15.7], [-3.23, 8.13, 15.73], [2.75, 2.92, 7.08], [9.12, 5.84, 7.12], [-8.61, 5.84, 9.84], [1.42, 2.92, 9.82], [2.23, 3.14, 12.8], [0.1, 0.07, 12.79], [-9.01, 6.08, 15.74], [1.6, 3.44, 15.75], [2.75, 8.76, 7.08], [-0.44, 5.84, 7.12], [0.95, 5.84, 9.84], [1.42, 8.75, 9.82], [2.5, 9.05, 12.78], [-0.2, 5.83, 12.82], [-0.72, 5.75, 15.75], [-0.17, 8.79, 15.76], [-3.62, 2.92, 7.08], [2.75, 5.84, 7.12], [4.13, 5.84, 9.84], [4.61, 8.75, 9.82], [-4.06, 2.65, 12.78], [2.99, 6.0, 12.83], [2.36, 6.42, 15.75], [5.12, 7.56, 15.72], [-0.44, 2.92, 7.08], [5.93, 5.84, 7.12], [7.32, 5.84, 9.84], [-1.76, 2.92, 9.82], [-0.93, 2.88, 12.77], [6.39, 5.63, 12.84], [7.07, 5.23, 15.76], [-1.42, 2.65, 15.72], [1.8, 6.76, 26.52], [3.52, 6.3, 25.74], [0.13, 7.17, 25.18], [3.61, 6.28, 23.9], [0.22, 7.15, 23.27], [1.97, 6.67, 22.68], [0.29, 7.12, 21.39], [2.04, 6.65, 20.82], [3.79, 6.17, 20.24], [2.09, 6.62, 18.96], [1.61, 8.39, 18.25], [0.42, 7.02, 17.86], [4.0, 4.51, 26.52], [5.73, 4.05, 25.74], [2.33, 4.92, 25.18], [5.81, 4.03, 23.9], [2.42, 4.91, 23.27], [4.17, 4.43, 22.68], [2.5, 4.87, 21.4], [4.26, 4.39, 20.83], [6.0, 3.92, 20.21], [4.28, 4.37, 18.97], [3.82, 6.16, 18.35], [2.69, 4.77, 17.84], [-3.35, 8.1, 26.52], [-1.62, 7.64, 25.74], [-5.02, 8.52, 25.18], [-1.54, 7.62, 23.9], [-4.93, 8.5, 23.27], [-3.18, 8.02, 22.68], [-4.84, 8.45, 21.4], [-3.09, 7.98, 20.8], [-1.36, 7.52, 20.16], [-3.08, 7.97, 18.92], [6.0, 3.92, 18.31], [-4.78, 8.46, 17.77], [-1.14, 5.86, 26.52], [0.58, 5.4, 25.74], [-2.81, 6.27, 25.18], [0.67, 5.38, 23.9], [-2.72, 6.25, 23.27], [-0.97, 5.78, 22.68], [-2.64, 6.21, 21.39], [-0.89, 5.74, 20.79], [0.85, 5.27, 20.18], [-0.84, 5.73, 18.91], [-1.33, 7.51, 18.22], [-2.55, 6.17, 17.81], [1.06, 3.61, 26.52], [2.79, 3.15, 25.74], [-0.61, 4.03, 25.18], [2.87, 3.13, 23.9], [-0.52, 4.01, 23.27], [1.23, 3.53, 22.68], [-0.44, 3.98, 21.39], [1.3, 3.5, 20.81], [3.05, 3.02, 20.23], [1.34, 3.47, 18.95], [0.93, 5.25, 18.26], [-0.29, 3.9, 17.87], [-6.29, 7.21, 26.52], [-4.56, 6.75, 25.74], [1.6, 1.78, 25.18], [-4.48, 6.72, 23.9], [1.69, 1.76, 23.27], [-6.12, 7.12, 22.68], [1.77, 1.72, 21.39], [-6.03, 7.08, 20.8], [-4.29, 6.62, 20.15], [-6.01, 7.06, 18.94], [3.07, 3.0, 18.34], [1.88, 1.64, 17.86], [-4.08, 4.96, 26.52], [-2.36, 4.5, 25.74], [-5.75, 5.37, 25.18], [-2.27, 4.48, 23.9], [-5.66, 5.35, 23.27], [-3.91, 4.88, 22.68], [-5.57, 5.31, 21.39], [-3.82, 4.85, 20.78], [-2.09, 4.38, 20.14], [-3.79, 4.85, 18.9], [-4.3, 6.64, 18.21], [-5.48, 5.25, 17.83], [-1.88, 2.72, 26.52], [-0.15, 2.26, 25.74], [-3.55, 3.13, 25.18], [-0.07, 2.23, 23.9], [-3.46, 3.11, 23.27], [-1.71, 2.63, 22.68], [-3.36, 3.09, 21.39], [-1.63, 2.61, 20.78], [0.11, 2.13, 20.17], [-1.6, 2.58, 18.9], [-2.05, 4.39, 18.19], [-3.26, 3.02, 17.84], [0.33, 0.47, 26.52], [-7.5, 5.85, 25.74], [-1.34, 0.88, 25.18], [-7.42, 5.83, 23.9], [-1.25, 0.86, 23.27], [0.5, 0.39, 22.68], [-1.17, 0.84, 21.39], [0.58, 0.35, 20.8], [-7.24, 5.71, 20.17], [-8.96, 6.16, 18.92], [0.13, 2.11, 18.24], [-1.08, 0.75, 17.84], [2.53, 9.9, 26.52], [-5.3, 3.6, 25.74], [0.86, 10.31, 25.18], [-5.21, 3.58, 23.9], [0.95, 10.29, 23.27], [2.7, 9.82, 22.68], [1.04, 10.25, 21.39], [2.79, 9.78, 20.8], [-5.02, 3.48, 20.16], [2.81, 9.75, 18.93], [-7.23, 5.69, 18.24], [1.12, 10.16, 17.86], [4.74, 7.66, 26.52], [6.46, 7.2, 25.74], [3.07, 8.07, 25.18], [6.55, 7.17, 23.9], [3.16, 8.05, 23.27], [4.91, 7.57, 22.68], [3.25, 8.01, 21.39], [5.0, 7.55, 20.81], [6.73, 7.07, 20.15], [5.03, 7.53, 18.94], [-5.01, 3.48, 18.23], [3.36, 7.92, 17.87], [6.94, 5.41, 26.52], [-0.89, 10.79, 25.74], [5.27, 5.82, 25.18], [-0.8, 10.76, 23.9], [5.36, 5.8, 23.27], [7.11, 5.33, 22.68], [5.45, 5.78, 21.4], [7.2, 5.3, 20.8], [-0.62, 10.66, 20.17], [7.2, 5.29, 18.93], [6.73, 7.06, 18.2], [5.49, 5.65, 17.76], [-0.41, 9.0, 26.52], [1.32, 8.54, 25.74], [-2.08, 9.41, 25.18], [1.4, 8.52, 23.9], [-1.99, 9.39, 23.27], [-0.24, 8.92, 22.68], [-1.91, 9.36, 21.39], [-0.16, 8.89, 20.8], [1.58, 8.42, 20.18], [-0.13, 8.86, 18.92], [-0.62, 10.65, 18.24], [-1.83, 9.28, 17.86]], "relaxed_positions_A": [[-3.62, 8.76, 7.08], [-6.81, 5.84, 7.12], [-5.42, 5.84, 9.84], [4.61, 2.92, 9.82], [-3.88, 8.6, 12.86], [-6.36, 6.05, 12.83], [2.78, 9.68, 15.75], [-5.99, 6.99, 15.74], [-0.44, 8.76, 7.08], [-3.62, 5.84, 7.12], [-2.24, 5.84, 9.84], [-1.76, 8.75, 9.82], [-0.64, 8.77, 12.82], [-3.27, 5.65, 12.85], [-3.72, 4.83, 15.74], [-3.21, 8.17, 15.78], [2.75, 2.92, 7.08], [9.12, 5.84, 7.12], [-8.61, 5.84, 9.84], [1.42, 2.92, 9.82], [2.22, 3.05, 12.81], [0.04, 0.03, 12.8], [-9.0, 6.04, 15.76], [1.65, 3.46, 15.77], [2.75, 8.76, 7.08], [-0.44, 5.84, 7.12], [0.95, 5.84, 9.84], [1.42, 8.75, 9.82], [2.51, 8.92, 12.78], [-0.18, 5.8, 12.81], [-0.7, 5.74, 15.75], [-0.11, 8.77, 15.76], [-3.62, 2.92, 7.08], [2.75, 5.84, 7.12], [4.13, 5.84, 9.84], [4.61, 8.75, 9.82], [-4.04, 2.71, 12.85], [3.02, 5.89, 12.87], [2.32, 6.46, 15.77], [5.12, 7.57, 15.75], [-0.44, 2.92, 7.08], [5.93, 5.84, 7.12], [7.32, 5.84, 9.84], [-1.76, 2.92, 9.82], [-0.9, 2.85, 12.79], [6.34, 5.66, 12.92], [7.1, 5.22, 15.82], [-1.37, 2.63, 15.75], [1.7, 6.78, 26.56], [3.43, 6.32, 25.78], [0.03, 7.2, 25.22], [3.52, 6.3, 23.94], [0.12, 7.18, 23.31], [1.87, 6.7, 22.73], [0.26, 7.13, 21.42], [2.03, 6.65, 20.85], [3.78, 6.19, 20.24], [2.1, 6.64, 18.97], [1.63, 8.4, 18.29], [0.44, 7.03, 17.84], [3.91, 4.54, 26.56], [5.63, 4.08, 25.78], [2.24, 4.95, 25.22], [5.72, 4.06, 23.94], [2.33, 4.93, 23.31], [4.08, 4.46, 22.73], [2.47, 4.88, 21.43], [4.24, 4.4, 20.86], [5.98, 3.93, 20.23], [4.3, 4.38, 18.94], [3.86, 6.17, 18.35], [2.72, 4.78, 17.81], [-3.44, 8.13, 26.56], [-1.72, 7.67, 25.78], [-5.11, 8.54, 25.22], [-1.63, 7.65, 23.94], [-5.02, 8.52, 23.31], [-3.27, 8.05, 22.73], [-4.88, 8.46, 21.43], [-3.11, 7.99, 20.83], [-1.38, 7.53, 20.17], [-3.06, 7.98, 18.93], [6.05, 3.93, 18.33], [-4.73, 8.46, 17.76], [-1.24, 5.89, 26.56], [0.49, 5.43, 25.78], [-2.91, 6.3, 25.22], [0.57, 5.4, 23.94], [-2.82, 6.28, 23.31], [-1.07, 5.8, 22.73], [-2.67, 6.23, 21.41], [-0.91, 5.76, 20.82], [0.83, 5.28, 20.2], [-0.82, 5.75, 18.92], [-1.3, 7.52, 18.23], [-2.52, 6.17, 17.79], [0.97, 3.64, 26.56], [2.69, 3.18, 25.78], [-0.7, 4.05, 25.22], [2.78, 3.16, 23.94], [-0.61, 4.03, 23.31], [1.14, 3.56, 22.73], [-0.47, 3.99, 21.42], [1.3, 3.5, 20.84], [3.04, 3.03, 20.22], [1.37, 3.48, 18.96], [0.97, 5.26, 18.28], [-0.27, 3.91, 17.84], [-6.38, 7.23, 26.56], [-4.66, 6.77, 25.78], [1.5, 1.81, 25.22], [-4.57, 6.75, 23.94], [1.59, 1.79, 23.31], [-6.21, 7.15, 22.73], [1.74, 1.74, 21.42], [-6.05, 7.08, 20.83], [-4.31, 6.62, 20.16], [-6.0, 7.06, 18.93], [3.11, 3.0, 18.31], [1.89, 1.64, 17.83], [-4.18, 4.99, 26.56], [-2.45, 4.53, 25.78], [-5.85, 5.4, 25.22], [-2.37, 4.51, 23.94], [-5.76, 5.38, 23.31], [-4.01, 4.9, 22.73], [-5.6, 5.33, 21.42], [-3.84, 4.86, 20.81], [-2.1, 4.39, 20.16], [-3.78, 4.86, 18.91], [-4.27, 6.64, 18.2], [-5.47, 5.24, 17.82], [-1.97, 2.74, 26.56], [-0.25, 2.28, 25.78], [-3.64, 3.15, 25.22], [-0.16, 2.26, 23.94], [-3.55, 3.14, 23.31], [-1.8, 2.66, 22.73], [-3.4, 3.1, 21.42], [-1.64, 2.62, 20.82], [0.1, 2.14, 20.18], [-1.58, 2.61, 18.93], [-2.01, 4.4, 18.21], [-3.24, 3.03, 17.83], [0.23, 0.5, 26.56], [-7.6, 5.87, 25.78], [-1.44, 0.91, 25.22], [-7.51, 5.85, 23.94], [-1.35, 0.89, 23.31], [0.4, 0.41, 22.73], [-1.2, 0.85, 21.42], [0.57, 0.36, 20.83], [-7.26, 5.73, 20.17], [-8.95, 6.18, 18.94], [0.17, 2.13, 18.26], [-1.05, 0.76, 17.85], [2.44, 9.93, 26.56], [-5.39, 3.63, 25.78], [0.77, 10.34, 25.22], [-5.31, 3.61, 23.94], [0.86, 10.32, 23.31], [2.61, 9.84, 22.73], [1.0, 10.27, 21.42], [2.77, 9.8, 20.83], [-5.04, 3.5, 20.18], [2.82, 9.77, 18.94], [-7.22, 5.7, 18.23], [1.13, 10.16, 17.86], [4.64, 7.68, 26.56], [6.37, 7.22, 25.78], [2.97, 8.09, 25.22], [6.46, 7.2, 23.94], [3.06, 8.07, 23.31], [4.81, 7.6, 22.73], [3.21, 8.03, 21.43], [4.99, 7.57, 20.84], [6.72, 7.09, 20.18], [5.05, 7.55, 18.95], [-4.98, 3.48, 18.25], [3.37, 7.94, 17.87], [6.85, 5.44, 26.56], [-0.98, 10.81, 25.78], [5.18, 5.85, 25.22], [-0.9, 10.79, 23.94], [5.27, 5.83, 23.31], [7.02, 5.35, 22.73], [5.42, 5.79, 21.43], [7.18, 5.32, 20.84], [-0.64, 10.67, 20.2], [7.22, 5.31, 18.95], [6.77, 7.08, 18.23], [5.53, 5.66, 17.77], [-0.5, 9.03, 26.56], [1.22, 8.57, 25.78], [-2.17, 9.44, 25.22], [1.31, 8.55, 23.94], [-2.08, 9.42, 23.31], [-0.33, 8.95, 22.73], [-1.94, 9.38, 21.42], [-0.18, 8.9, 20.83], [1.56, 8.43, 20.2], [-0.12, 8.87, 18.95], [-0.6, 10.66, 18.27], [-1.79, 9.3, 17.85]], "largest_force_eV_per_A": 0.026}, "notes_on_the_results": {"warnings": ["The joined cell has rearranged, moving an atom of Sn in Sn by 2.3 Å, and another search could end elsewhere."]}, "run_times": ["structure search with the learned potential PET-MAD and D3 (204 atoms): 477 s on 16 vCPUs (AMD EPYC).", "r²SCAN+rVV10 relaxation of a slab in our DFT code, 3 runs (48 to 204 atoms): 98 to 326 s each on 16 vCPUs (AMD EPYC).", "r²SCAN+rVV10 single point of a slab in our DFT code, 3 runs (48 to 204 atoms): 38 to 413 s each on 16 vCPUs (AMD EPYC, Intel Xeon)."]}